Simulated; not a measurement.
{"formula": "Ti5Ta5Ge6", "space_group": "Amm2", "property": "relaxed structure and formation energy", "method": {"name": "r²SCAN", "program": "dft", "known_error": "On alloys and other crystals with few anions or none in our tests, it missed measured formation enthalpies by 0.05 eV per atom and volumes by 1.5% on average. Its competing phases and elements may have used any of our builds. Put on one zero, their energies agreed within 0.13 meV per atom in nine of ten, but about one magnetic run in fifty ended in another state."}, "notes": ["A learned potential took the relaxation's first steps, and DFT finished it. No distortion of lower symmetry was looked for, except any that an order of spins or orbitals brings, so the crystal may be unstable against one.", "The values with spin–orbit coupling rest on a further run, with no atom moved. All the others leave it out.", "The hull is built from a list of measured and predicted phases of these elements, in the same method. Most of those were relaxed by a learned potential and then loosely by DFT, which in a few left the potential's cell as it was.", "In our tests the cohesive energies of 22 transition metals missed by 0.4 eV per atom on average, and a compound carries its elements' errors in proportion.", "The states at the Fermi level are averaged over about 0.1 eV.", "A label such as Ti1 counts that element's sites, in the structure's order.", "The formation energy is relative to ω-Ti (lower in r²SCAN than its usual form), bcc Ta and diamond Ge.", "Our list of phases has no other structure of this formula, so none was compared."], "structure": {"cell": {"a": 5.142, "b": 13.395, "c": 7.463}, "sites": [["Ti", "2a", 0, 0, 0], ["Ti", "8f", 0.2487, 0.1659, 0.282], ["Ta", "2b", 0.5, 0, 0.5825], ["Ta", "4d", 0, 0.1265, 0.6497], ["Ta", "4e", 0.5, 0.1206, 0.9007], ["Ge", "2a", 0, 0, 0.3774], ["Ge", "2b", 0.5, 0, 0.183], ["Ge", "4d", 0, 0.1951, 0.978], ["Ge", "4e", 0.5, 0.2013, 0.58]], "relaxed_in": "r²SCAN", "before_relaxation": {"source": "a calculated one from the Alexandria database", "space_group": "Amm2", "cell": {"a": 5.173, "b": 13.471, "c": 7.498}, "sites": [["Ti", "2a", 0, 0, 0], ["Ti", "8f", 0.2488, 0.1659, 0.2869], ["Ta", "2b", 0.5, 0, 0.5884], ["Ta", "4d", 0, 0.1255, 0.6543], ["Ta", "4e", 0.5, 0.1209, 0.9069], ["Ge", "2a", 0, 0, 0.3795], ["Ge", "2b", 0.5, 0, 0.1892], ["Ge", "4d", 0, 0.1953, 0.9828], ["Ge", "4e", 0.5, 0.2011, 0.5854]]}}, "values": {"formation_energy_eV_per_atom": -0.568, "energy_above_hull_meV_per_atom": 16, "cohesive_energy_eV_per_atom": 5.97, "band_gap_eV": 0.0, "states_at_fermi_level_per_eV_per_atom": 0.67, "unenhanced_sommerfeld_coefficient_mJ_per_K2_per_mol_of_atoms": 1.57, "density_g_per_cm3": 10.21, "volume_Å3_per_atom": 16.06, "magnetic_order": "none", "formation_energy_with_spin_orbit_eV_per_atom": -0.571, "band_gap_with_spin_orbit_eV": 0.0, "states_at_fermi_level_with_spin_orbit_per_eV_per_atom": 0.67, "dimensions_of_bonding": 3, "is_polar": true, "nearest_neighbours_Å": {"Ti–Ti": 2.56, "Ta–Ge": 2.62, "Ti–Ge": 2.62}, "neighbours": {"Ti1": "5 Ge (2 at 2.62, 1 at 2.82 and 2 at 2.91 Å), 6 Ta (2 at 3.12 and 4 at 3.13 Å) and 4 Ti at 3.32 Å", "Ti2": "3 Ti (1 at 2.56, 1 at 2.58 and 1 at 3.32 Å), 6 Ge at 2.62 to 2.69 Å and 5 Ta at 3.07 to 3.41 Å", "Ta1": "5 Ge (2 at 2.70, 1 at 2.98 and 2 at 2.99 Å), 6 Ta (2 at 2.87 and 4 at 3.12 Å) and 4 Ti at 3.41 Å", "Ta2": "5 Ge at 2.62 to 2.81 Å, 5 Ti (2 at 3.07, 1 at 3.12 and 2 at 3.22 Å) and 5 Ta (2 at 3.12, 2 at 3.18 and 1 at 3.39 Å)", "Ta3": "5 Ge at 2.63 to 2.82 Å, 4 Ta (1 at 2.87, 2 at 3.18 and 1 at 3.23 Å) and 6 Ti (2 at 3.13, 2 at 3.18 and 2 at 3.26 Å)", "Ge1": "4 Ta (2 at 2.65 and 2 at 2.99 Å), 5 Ti (4 at 2.66 and 1 at 2.82 Å) and 2 Ge at 2.95 Å", "Ge2": "3 Ta (2 at 2.66 and 1 at 2.98 Å), 6 Ti (4 at 2.67 and 2 at 2.91 Å) and 2 Ge at 2.95 Å", "Ge3": "4 Ta (1 at 2.62, 1 at 2.71 and 2 at 2.82 Å), 5 Ti (1 at 2.62, 2 at 2.63 and 2 at 2.69 Å) and 2 Ge at 3.02 Å", "Ge4": "4 Ti (2 at 2.62 and 2 at 2.67 Å), 5 Ta at 2.63 to 2.81 Å and 2 Ge at 3.02 Å"}, "lowest_mixture_of_other_formulas": [{"formula": "Ta5Ge3", "space_group": "I4/mcm", "share_of_atoms": 0.5, "formation_energy_eV_per_atom": -0.418, "structure_is_from": "our own calculations"}, {"formula": "Ti5Ge3", "space_group": "P6_3/mcm", "share_of_atoms": 0.5, "formation_energy_eV_per_atom": -0.75, "structure_is_from": "the Materials Project"}], "energy_above_that_mixture_meV_per_atom": 16}, "notes_on_the_results": {"notes": ["No lower state came from starting with parallel or opposed spins."]}, "run_times": {"relaxation_and_ground_state": ["The learned potential PET-MAD, first guess at the structure, which DFT may not use (16 atoms): 14 s on 4 vCPUs (Intel Xeon).", "r²SCAN single point, 4 runs (16 atoms): from 20 s (120 k-points, light settings) to 39 s (180 k-points, light settings) on 4 vCPUs (Intel Xeon), summing to 2.1 min.", "r²SCAN single point, 9 runs: from 6 s (16 atoms, 252 k-points, light settings) to 2.6 min (32 atoms, 126 k-points, spin-polarised, light settings) on 16 vCPUs, summing to 5.9 min.", "r²SCAN relaxation (16 atoms, 175 k-points, 6 steps): 11 s on 16 vCPUs (AMD EPYC).", "r²SCAN single point with band energies (16 atoms, 192 k-points, bands at 166 k-points): 30 s on 16 vCPUs (AMD EPYC).", "r²SCAN single point with density of states (16 atoms, 90 k-points, 720-point k-mesh for the density of states): 18 s on 16 vCPUs (Intel Xeon).", "r²SCAN+SOC single point with density of states (16 atoms, 90 k-points, 720-point k-mesh for the density of states): 87 s on 16 vCPUs (Intel Xeon).", "Together these used 2.4 vCPU-hours."]}}